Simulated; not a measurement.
{"formula": "TlCa2BiCl8", "space_group": "P2/m", "property": "band gap", "method": {"name": "HSE06, without phonons or spin–orbit coupling, but for the values that name the coupling", "program": "dft", "known_error": "In our tests on ten halides of Tl or Pb, HSE06 without spin–orbit coupling missed the measured gap by 0.3 eV on average, either way."}, "notes": ["The change that spin–orbit coupling makes to the gap is from HSE06 made self-consistent with it.", "In our tests on five halides of Tl or Pb, HSE06's gap with the coupling was 0.4 to 1.0 eV narrower than the measured one.", "Coordinates of k are in the reciprocal axes of the conventional cell."], "structure": {"cell": {"a": 6.329, "b": 8.57, "c": 6.574, "beta": 90.05}, "sites": [["Tl", "1a", 0, 0, 0], ["Ca", "2l", 0.5, 0.2458, 0.5], ["Bi", "1b", 0, 0.5, 0], ["Cl", "2m", 0.2642, 0, 0.6164], ["Cl", "2n", 0.2539, 0.5, 0.6548], ["Cl", "4o", 0.2612, 0.282, 0.157]], "relaxed_in": "r²SCAN+rVV10", "starting_structure": "a calculated one from the Alexandria database"}, "values": {"band_gap_eV": 3.51, "gap_type": "direct", "valence_top_at": "zone-boundary point k = (0.5, 0.5, 0)", "conduction_bottom_at": "zone-boundary point k = (0.5, 0.5, 0)", "least_direct_gap_eV": 3.51, "band_gap_with_spin_orbit_eV": 2.57, "gap_type_with_spin_orbit": "indirect", "least_direct_gap_with_spin_orbit_eV": 2.63}, "ground_state": {"method": "r²SCAN+rVV10", "program": "dft", "energy_above_hull_meV_per_atom": 69, "band_gap_eV": 2.97, "band_gap_with_spin_orbit_eV": 2.05, "magnetic_order": "none"}, "notes_on_the_results": {"notes": ["The conduction bands are as low at the zone-boundary point k = (0.5, 0, 0), to within 0.01 eV."]}, "run_times": {"this_property": ["HSE06 single point with band energies, 2 runs (12 atoms): 6 s (12 k-points, bands at 2 k-points) and 38 s (36 k-points, bands at 6 k-points) on 16 vCPUs.", "HSE06+SOC single point with band energies (12 atoms, 12 k-points, bands at 2 k-points): 97 s on 16 vCPUs (Intel Xeon).", "Together these used 38 vCPU-minutes."]}}